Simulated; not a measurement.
{"material": "amorphous Ge₃₄S₃₇Te₂₉", "family": "selector and phase-change alloys", "design": {"base": "Te", "second": "Ge", "second_percent": 34, "third": "S", "third_percent": 37, "fourth": null, "fourth_percent": 0}, "nominal_atomic_percent": {"Ge": 34.0, "S": 37.0, "Te": 29.0}, "method": "One cell of this glass, which learned potentials quenched from the melt and DFT then relaxed. One cell's values scatter about the glass's. The melts were cooled under a load, which was chosen to bring six trial glasses near their measured densities. So fast a quench leaves more disorder than a real glass has, and the composition may really crystallise or unmix. VASP then calculated the cells in r²SCAN+rVV10 at one k-point, without spin. A cell counts as relaxed if no force is over 0.15 eV/Å. A learned potential proposes how the ions follow a strain or a field, and directions in which it slides are pinned. That can leave one cell's modulus a fifth too high. The moduli are Voigt's averages, an upper bound. Neighbours are counted within 0.4 Å of the sum of their covalent radii but not across four-membered rings, and their means are over the atoms. The mean bond length averages each kind of bond's median. The formation energy is from the elements' crystals and molecules, whose runs had their own cutoff and k-meshes, with no correction. The electrons' responses are plain r²SCAN's. The spectrum is of independent electrons on a finer mesh, with the empty bands raised by HSE06's shift. Tauc's line is fitted where α is 100,000 to 400,000 per cm. The index is at 1550 nm, from that spectrum alone. The index leaves out the defects' absorption, below the Tauc gap or under 0.25 eV in r²SCAN. A nearly gapless cell's index can be a fifth from the others'.", "check_against_measurements": {"summary": "Against measurements on chalcogenide films and glasses, this method's mean error, and its root-mean-square error in a change, were: density 3% low and 4% (32 cases, and 1 with no value); Young's modulus 14% low and 20% (32 cases); index 7% high and 11% (18 cases); dielectric constant κ 4% high and 24% (8 cases, and 2 with no value); Tauc gap 22% low and 29% (27 cases). Over amorphous materials of all sorts, they were 1% high and 2% for 50 bond lengths, and 1% high and 13% for 53 coordination numbers. Between like materials the Tauc gap did no better than predicting no change. There were too few cases to judge dielectric constant κ. No formation energy or thermal conductivity was compared.", "properties": {"density": {"bar": "met", "least_change_taken_as_resolved": "10%"}, "Young's modulus": {"bar": "missed, with an error in a change of 20%, against a bar of 13% and 44% for predicting no change", "least_change_taken_as_resolved": "22%"}, "refractive index": {"bar": "missed, with an error in a change of 11%, against a bar of 3.5% and 22% for predicting no change", "least_change_taken_as_resolved": "13%"}, "mean bond length": {"bar": "missed, with an error in a change of 2.7% among films, against a bar of 2% and 22% for predicting no change", "least_change_taken_as_resolved": "4%"}, "mean coordination number": {"bar": "missed, with an error in a change of 13% (15% among films), against a bar of 10% and 69% for predicting no change", "least_change_taken_as_resolved": "17%"}}, "failed": {"Tauc gap, between like materials": "an error in a change of 29%, against a bar of 9% and 24% for predicting no change"}}, "atoms_in_the_cell": {"Ge": 34, "S": 37, "Te": 29}, "density_g_per_cm3": 4.119, "youngs_modulus_gpa": 23.785, "mean_coordination": 2.68, "mean_bond_length_angstrom": 2.419, "formation_energy_ev_per_atom": -0.138, "static_dielectric_constant": 12.488, "refractive_index": 2.863, "tauc_gap_ev": 1.032, "bulk_modulus_gpa": 16.21, "shear_modulus_gpa": 9.473, "electronic_dielectric_constant": 7.918, "hse06_gap_between_levels_at_gamma_ev": 1.367, "failures": [], "structure_from_the_learned_potential": {"cubic_cell_side_angstrom": 14.342, "positions_angstrom": {"Ge": [[10.48, 7.057, 1.785], [12.474, 3.775, 7.046], [6.316, 10.684, 1.641], [0.603, 2.46, 5.334], [7.542, 4.147, 4.998], [0.235, 2.855, 1.385], [9.208, 9.01, 13.457], [9.833, 1.635, 3.263], [11.819, 8.219, 4.976], [2.964, 5.92, 14.337], [8.866, 6.594, 13.099], [1.544, 8.788, 13.106], [10.093, 12.034, 11.83], [5.721, 4.685, 12.436], [13.855, 11.527, 7.897], [2.43, 10.126, 7.28], [9.256, 2.766, 9.56], [12.138, 14.031, 0.539], [6.245, 9.858, 10.301], [2.66, 9.687, 9.797], [2.77, 13.553, 7.367], [1.223, 0.094, 14.048], [7.429, 1.793, 11.757], [0.943, 2.133, 9.519], [5.633, 1.162, 5.943], [13.757, 7.982, 7.724], [0.541, 11.226, 1.055], [13.158, 5.454, 3.96], [3.547, 8.786, 1.56], [2.616, 3.079, 12.373], [4.456, 7.589, 7.933], [8.01, 13.615, 4.087], [8.254, 13.019, 10.475], [11.761, 14.113, 8.928]], "S": [[2.55, 6.862, 2.0], [6.355, 13.4, 5.534], [14.324, 9.2, 0.327], [12.583, 13.176, 7.066], [1.496, 6.58, 12.806], [10.504, 9.162, 0.926], [6.279, 8.854, 8.108], [7.485, 2.322, 6.301], [7.789, 0.893, 2.566], [0.6, 10.741, 6.117], [3.311, 7.539, 9.838], [5.145, 6.186, 14.019], [10.223, 9.791, 11.629], [7.325, 11.58, 9.11], [9.998, 7.361, 3.949], [3.596, 9.421, 13.771], [3.9, 11.719, 6.715], [1.462, 12.251, 13.69], [0.88, 3.863, 3.481], [11.713, 7.187, 6.907], [6.448, 2.86, 13.489], [6.751, 13.995, 11.842], [13.763, 7.806, 4.04], [4.216, 11.051, 10.516], [0.65, 3.444, 11.468], [11.384, 10.424, 5.118], [12.771, 2.074, 5.443], [3.993, 4.272, 11.101], [13.524, 0.66, 13.345], [1.436, 0.852, 1.771], [12.779, 9.871, 8.829], [3.149, 8.28, 6.248], [5.588, 8.708, 2.428], [2.695, 3.715, 0.231], [9.609, 2.022, 11.763], [0.883, 9.728, 11.212], [6.895, 2.651, 9.807]], "Te": [[4.429, 12.526, 1.98], [11.147, 5.52, 12.566], [2.504, 10.843, 2.966], [8.442, 11.136, 3.15], [7.32, 9.972, 5.524], [12.675, 5.752, 1.287], [1.713, 0.022, 5.08], [10.417, 14.081, 4.902], [5.254, 5.172, 7.665], [9.708, 10.599, 6.866], [11.54, 2.058, 1.362], [5.712, 4.298, 3.202], [0.904, 4.137, 7.347], [10.737, 6.003, 9.872], [4.492, 0.9, 8.282], [12.409, 12.696, 10.962], [9.208, 0.101, 8.48], [1.213, 12.914, 9.368], [13.48, 6.301, 9.806], [8.36, 5.697, 1.107], [4.119, 2.161, 4.074], [13.057, 12.411, 2.409], [7.344, 6.137, 11.054], [12.549, 2.198, 9.426], [7.025, 10.49, 13.484], [9.836, 12.956, 14.228], [3.209, 0.588, 12.459], [7.647, 6.088, 6.693], [9.972, 4.045, 4.155]]}}, "structure_relaxed_by_dft": {"cubic_cell_side_angstrom": 14.367, "positions_angstrom": {"Ge": [[10.407, 7.091, 1.663], [12.219, 3.826, 6.898], [5.579, 11.164, 1.498], [0.659, 2.601, 5.562], [7.53, 4.278, 5.027], [0.199, 2.992, 1.38], [9.371, 8.756, 13.074], [9.842, 1.684, 3.256], [11.83, 8.143, 4.896], [2.969, 5.88, 14.15], [9.233, 6.295, 12.921], [1.367, 8.794, 13.163], [10.24, 11.969, 11.836], [5.732, 4.641, 12.259], [13.954, 11.675, 7.978], [2.631, 10.244, 7.496], [9.279, 2.746, 9.531], [12.238, 13.995, 0.639], [6.185, 10.175, 10.412], [2.624, 9.685, 9.961], [2.777, 13.699, 7.489], [1.364, 0.047, 14.306], [7.438, 1.764, 11.781], [0.8, 2.303, 9.324], [5.575, 1.301, 5.981], [13.74, 8.227, 7.503], [0.606, 11.172, 1.218], [13.095, 5.311, 3.866], [3.531, 8.587, 1.584], [2.596, 3.014, 12.243], [4.506, 7.546, 8.284], [7.897, 13.746, 3.955], [8.374, 13.042, 10.579], [11.779, 14.163, 8.773]], "S": [[2.636, 6.586, 1.88], [6.252, 13.544, 5.456], [14.067, 9.414, 0.157], [12.742, 13.264, 6.953], [1.308, 6.579, 12.82], [10.254, 9.163, 0.758], [6.355, 8.761, 8.674], [7.469, 2.425, 6.315], [7.766, 1.073, 2.512], [0.851, 10.882, 6.291], [3.194, 7.513, 10.078], [5.077, 6.33, 13.592], [10.652, 9.773, 11.553], [7.347, 11.641, 9.19], [9.979, 7.374, 3.85], [3.409, 9.366, 13.858], [4.116, 11.881, 7.291], [2.074, 12.294, 14.355], [0.768, 3.974, 3.464], [11.63, 7.3, 6.917], [6.356, 2.843, 13.445], [6.841, 13.965, 11.944], [13.783, 7.611, 4.013], [4.166, 11.019, 10.92], [0.568, 3.333, 11.439], [11.555, 10.377, 4.911], [12.84, 2.083, 5.479], [4.001, 4.132, 10.904], [13.697, 0.243, 13.395], [1.428, 1.067, 1.896], [12.74, 10.021, 8.736], [3.406, 8.386, 6.51], [5.621, 8.859, 2.129], [2.754, 3.683, 0.035], [9.616, 2.065, 11.761], [0.819, 9.863, 11.281], [6.923, 2.547, 9.788]], "Te": [[4.037, 11.927, 3.661], [11.614, 5.321, 12.54], [2.059, 10.098, 3.208], [8.037, 11.359, 2.826], [7.51, 9.967, 5.175], [12.653, 5.863, 1.173], [1.818, 0.075, 5.143], [10.313, 14.051, 4.841], [5.397, 5.185, 7.853], [9.807, 10.708, 6.528], [11.602, 2.057, 1.35], [5.616, 4.549, 3.377], [0.55, 4.602, 7.593], [11.14, 5.725, 9.757], [4.526, 1.006, 8.368], [12.44, 12.902, 10.904], [9.188, 0.006, 8.443], [1.197, 13.083, 9.514], [13.797, 6.496, 9.654], [8.405, 5.62, 0.893], [4.006, 2.312, 4.197], [13.181, 12.459, 2.538], [7.636, 5.851, 10.926], [12.416, 2.265, 9.323], [6.981, 9.848, 12.894], [9.938, 13.017, 14.199], [3.169, 0.521, 12.476], [7.773, 6.16, 6.831], [9.96, 4.103, 4.137]]}}, "run_times": ["melt and quench on a learned NEP in LAMMPS, and an anneal on PET-MAD-S 1.6, 6 runs (100 atoms): 1,130 to 1,155 s each on 4 vCPUs (AMD EPYC).", "r²SCAN+rVV10 relaxation in VASP, 6 runs (100 atoms): 350 to 1,947 s each on 16 vCPUs (AMD EPYC, Intel Xeon).", "r²SCAN response to a field in VASP, 4 runs (100 atoms): 1,207 to 4,208 s each on 16 vCPUs (AMD EPYC, Intel Xeon).", "r²SCAN+rVV10 force constants in VASP, 4 runs (100 atoms): 527 to 999 s each on 16 vCPUs (AMD EPYC, Intel Xeon).", "r²SCAN+rVV10 elastic constants in VASP, 6 runs (100 atoms): 911 to 1,810 s each on 16 vCPUs (AMD EPYC).", "HSE06 levels in VASP, 4 runs (100 atoms): 166 to 259 s each on 16 vCPUs (AMD EPYC, Intel Xeon).", "r²SCAN optical spectrum in VASP, 4 runs (100 atoms): 457 to 793 s each on 16 vCPUs (AMD EPYC, Intel Xeon)."]}